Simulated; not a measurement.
{"material": "amorphous Sn₀.₆Al₀.₄O₁.₈ on 4H-SiC", "family": "amorphous insulators on GaN and silicon carbide", "design": {"channel": "4H-SiC", "host": "Sn", "guest": "Al", "share": 0.4, "nitrogen": 0}, "what": "one periodic stack of amorphous Sn₀.₆Al₀.₄O₁.₈ and 4H-SiC(0001), with two interfaces", "formula": "Al16Sn24C120H24O84Si120", "method": "Quenched from the melt with the learned potential PET-MAD, and partly relaxed in r²SCAN with the channel's inner planes held. The barriers use this stack's line-up, HSE06 edges for the channel, and dielectric-dependent PBE0 edges for the vibrating glass. The channel is two mirrored halves, whose backs are capped with hydrogen and face each other across a gap.", "check_against_measurements": {"summary": "Barriers for holes were compared with 18 photoemission values from three groups, mostly of simple oxides on GaN. A change of insulator within one group's values was 0.63 eV off, against 1.03 eV for predicting no change, but among the metal oxides alone it was hardly better than predicting no change. Barriers for electrons failed the same check (1.6 eV off, no better than no change), and oxynitrides, the interface's own dipole and the other properties are unchecked.", "properties": {"barrier for holes": {"bar": "missed, with an error in a change of 0.63 eV, where 0.5 was allowed and predicting no change gives 1.03", "least_change_taken_as_resolved": "0.65 eV"}}, "failed": {"barrier for electrons": "an error in a change of 1.63 eV, against a bar of 0.50 and 1.60 for predicting no change"}}, "known_limit": "Against 12 measured cases on GaN and SiC, ten of this method's conduction edges were within about 0.8 eV, as often high as low. MgO's was about 3 eV too low, and that of an oxide of Al and Ti 1.5 eV too high. So a change in the barrier for electrons between insulators was no better than predicting none.", "caveats": ["By our own rule, a cell is partly crystallised if its cations' strongest Bragg peak is over half a perfect crystal's. Glassy ones have 0.15 to 0.4 of it, and some lie between.", "The hybrid's gaps of these glasses can miss those of real films by about 2 eV either way. Silica's is 9.9 eV against a measured 8.9 (Afanas'ev and Stesmans, 2000), and MgO's barriers on GaN are 2.3 eV for holes and 0.1 for electrons, against a measured 1.2 and 2.8 (Supardan and colleagues, 2019)."], "quench_ps": 13.8, "partly_crystallised": false, "strongest_bragg_peak_of_the_cations": 0.292, "barriers_ev": {"electrons": -0.983, "holes": 1.808}, "r2scan_gap_at_one_k_point_ev": 1.162, "largest_force_left_ev_angstrom": 0.036, "structure_from_learned_potential": {"lattice_angstrom": [[9.228, 5.328, 0.0], [-9.228, 5.328, 0.0], [0.0, 0.0, 45.631]], "sites_fractional": [["Si", 0.999, 0.4991, 0.5993], ["Si", 0.1625, 0.8347, 0.5991], ["Si", 0.998, 0.0044, 0.6001], ["Si", 0.169, 0.3366, 0.5993], ["Si", 0.3288, 0.6643, 0.6021], ["Si", 0.3316, 0.1673, 0.6006], ["Si", 0.5048, 0.5029, 0.6013], ["Si", 0.665, 0.8362, 0.6041], ["Si", 0.494, 0.9977, 0.6006], ["Si", 0.6661, 0.3343, 0.5995], ["Si", 0.8344, 0.6711, 0.5983], ["Si", 0.8309, 0.1717, 0.6023], ["C", 0.165, 0.6681, 0.5869], ["C", 0.3298, 0.0007, 0.5863], ["C", 0.1662, 0.1687, 0.5867], ["C", 0.3361, 0.5023, 0.5871], ["C", 0.4977, 0.8313, 0.5883], ["C", 0.4985, 0.3336, 0.5869], ["C", 0.6673, 0.6715, 0.5872], ["C", 0.8302, 0.0029, 0.5884], ["C", 0.6634, 0.1658, 0.5869], ["C", 0.8337, 0.5024, 0.5862], ["C", 0.9989, 0.8378, 0.5857], ["C", 0.0001, 0.3336, 0.5863], ["Si", 0.1668, 0.6669, 0.5454], ["Si", 0.333, 0.0004, 0.5452], ["Si", 0.1666, 0.167, 0.5453], ["Si", 0.3342, 0.5008, 0.5457], ["Si", 0.4999, 0.8326, 0.5464], ["Si", 0.4994, 0.3332, 0.5456], ["Si", 0.6663, 0.668, 0.5457], ["Si", 0.832, 0.0003, 0.5463], ["Si", 0.6661, 0.1661, 0.5457], ["Si", 0.8334, 0.5003, 0.545], ["Si", 0.9998, 0.8342, 0.5448], ["Si", 0.9997, 0.3328, 0.5453], ["C", 0.1667, 0.5, 0.5317], ["C", 0.3333, 0.8333, 0.5317], ["C", 0.1667, 1.0, 0.5317], ["C", 0.3333, 0.3333, 0.5317], ["C", 0.5, 0.6667, 0.5317], ["C", 0.5, 0.1667, 0.5317], ["C", 0.6667, 0.5, 0.5317], ["C", 0.8333, 0.8333, 0.5317], ["C", 0.6667, 1.0, 0.5317], ["C", 0.8333, 0.3333, 0.5317], ["C", 0.0, 0.6667, 0.5317], ["C", 0.0, 0.1667, 0.5317], ["Si", 0.1667, 0.5, 0.4902], ["Si", 0.3333, 0.8333, 0.4902], ["Si", 0.1667, 1.0, 0.4902], ["Si", 0.3333, 0.3333, 0.4902], ["Si", 0.5, 0.6667, 0.4902], ["Si", 0.5, 0.1667, 0.4902], ["Si", 0.6667, 0.5, 0.4902], ["Si", 0.8333, 0.8333, 0.4902], ["Si", 0.6667, 1.0, 0.4902], ["Si", 0.8333, 0.3333, 0.4902], ["Si", 0.0, 0.6667, 0.4902], ["Si", 0.0, 0.1667, 0.4902], ["C", 0.1667, 0.6667, 0.4764], ["C", 0.3333, 0.0, 0.4764], ["C", 0.1667, 0.1667, 0.4764], ["C", 0.3333, 0.5, 0.4764], ["C", 0.5, 0.8333, 0.4764], ["C", 0.5, 0.3333, 0.4764], ["C", 0.6667, 0.6667, 0.4764], ["C", 0.8333, 0.0, 0.4764], ["C", 0.6667, 0.1667, 0.4764], ["C", 0.8333, 0.5, 0.4764], ["C", 0.0, 0.8333, 0.4764], ["C", 0.0, 0.3333, 0.4764], ["Si", 0.1667, 0.6667, 0.435], ["Si", 0.3333, 0.0, 0.435], ["Si", 0.1667, 0.1667, 0.435], ["Si", 0.3333, 0.5, 0.435], ["Si", 0.5, 0.8333, 0.435], ["Si", 0.5, 0.3333, 0.435], ["Si", 0.6667, 0.6667, 0.435], ["Si", 0.8333, 0.0, 0.435], ["Si", 0.6667, 0.1667, 0.435], ["Si", 0.8333, 0.5, 0.435], ["Si", 0.0, 0.8333, 0.435], ["Si", 0.0, 0.3333, 0.435], ["C", 1.0, 0.5, 0.4213], ["C", 0.1667, 0.8333, 0.4213], ["C", 0.0, 0.0, 0.4213], ["C", 0.1667, 0.3333, 0.4213], ["C", 0.3333, 0.6667, 0.4213], ["C", 0.3333, 0.1667, 0.4213], ["C", 0.5, 0.5, 0.4213], ["C", 0.6667, 0.8333, 0.4213], ["C", 0.5, 1.0, 0.4213], ["C", 0.6667, 0.3333, 0.4213], ["C", 0.8333, 0.6667, 0.4213], ["C", 0.8333, 0.1667, 0.4213], ["Si", 1.0, 0.5, 0.3798], ["Si", 0.1667, 0.8333, 0.3798], ["Si", 0.0, 0.0, 0.3798], ["Si", 0.1667, 0.3333, 0.3798], ["Si", 0.3333, 0.6667, 0.3798], ["Si", 0.3333, 0.1667, 0.3798], ["Si", 0.5, 0.5, 0.3798], ["Si", 0.6667, 0.8333, 0.3798], ["Si", 0.5, 1.0, 0.3798], ["Si", 0.6667, 0.3333, 0.3798], ["Si", 0.8333, 0.6667, 0.3798], ["Si", 0.8333, 0.1667, 0.3798], ["C", 0.1667, 0.6667, 0.366], ["C", 0.3333, 0.0, 0.366], ["C", 0.1667, 0.1667, 0.366], ["C", 0.3333, 0.5, 0.366], ["C", 0.5, 0.8333, 0.366], ["C", 0.5, 0.3333, 0.366], ["C", 0.6667, 0.6667, 0.366], ["C", 0.8333, 0.0, 0.366], ["C", 0.6667, 0.1667, 0.366], ["C", 0.8333, 0.5, 0.366], ["C", 0.0, 0.8333, 0.366], ["C", 0.0, 0.3333, 0.366], ["H", 0.1667, 0.6667, 0.3426], ["H", 0.3333, 0.0, 0.3426], ["H", 0.1667, 0.1667, 0.3426], ["H", 0.3333, 0.5, 0.3426], ["H", 0.5, 0.8333, 0.3426], ["H", 0.5, 0.3333, 0.3426], ["H", 0.6667, 0.6667, 0.3426], ["H", 0.8333, 0.0, 0.3426], ["H", 0.6667, 0.1667, 0.3426], ["H", 0.8333, 0.5, 0.3426], ["H", 0.0, 0.8333, 0.3426], ["H", 0.0, 0.3333, 0.3426], ["Si", 0.0003, 0.4994, 0.0001], ["Si", 0.1673, 0.8352, 0.9995], ["Si", 0.0026, 0.9997, 0.9984], ["Si", 0.1685, 0.3363, 0.9994], ["Si", 0.3311, 0.6665, 0.0009], ["Si", 0.3354, 0.1705, 0.9989], ["Si", 0.4999, 0.5035, 0.9989], ["Si", 0.6647, 0.8336, 0.0003], ["Si", 0.497, 0.0012, 0.0004], ["Si", 0.6655, 0.3324, 0.9998], ["Si", 0.839, 0.671, 0.998], ["Si", 0.8316, 0.166, 0.0001], ["C", 0.1652, 0.6677, 0.0137], ["C", 0.3321, 0.0025, 0.0136], ["C", 0.1679, 0.1689, 0.0125], ["C", 0.3338, 0.5016, 0.0142], ["C", 0.4979, 0.8345, 0.014], ["C", 0.5006, 0.3364, 0.0131], ["C", 0.6687, 0.6678, 0.0127], ["C", 0.8343, 0.0002, 0.0128], ["C", 0.6653, 0.1661, 0.0142], ["C", 0.8331, 0.5003, 0.0127], ["C", 0.0023, 0.8351, 0.014], ["C", 0.9997, 0.3324, 0.0136], ["Si", 0.1661, 0.6669, 0.0551], ["Si", 0.3328, 0.0006, 0.055], ["Si", 0.167, 0.167, 0.0545], ["Si", 0.3335, 0.5001, 0.0552], ["Si", 0.4996, 0.8336, 0.0553], ["Si", 0.5, 0.334, 0.0548], ["Si", 0.6672, 0.6667, 0.0545], ["Si", 0.8338, 0.9999, 0.0547], ["Si", 0.6664, 0.1665, 0.0553], ["Si", 0.8332, 0.5003, 0.0546], ["Si", 0.0004, 0.8336, 0.0549], ["Si", 0.0, 0.333, 0.055], ["C", 0.1667, 0.5, 0.0689], ["C", 0.3333, 0.8333, 0.0689], ["C", 0.1667, 1.0, 0.0689], ["C", 0.3333, 0.3333, 0.0689], ["C", 0.5, 0.6667, 0.0689], ["C", 0.5, 0.1667, 0.0689], ["C", 0.6667, 0.5, 0.0689], ["C", 0.8333, 0.8333, 0.0689], ["C", 0.6667, 1.0, 0.0689], ["C", 0.8333, 0.3333, 0.0689], ["C", 0.0, 0.6667, 0.0689], ["C", 0.0, 0.1667, 0.0689], ["Si", 0.1667, 0.5, 0.1104], ["Si", 0.3333, 0.8333, 0.1104], ["Si", 0.1667, 1.0, 0.1104], ["Si", 0.3333, 0.3333, 0.1104], ["Si", 0.5, 0.6667, 0.1104], ["Si", 0.5, 0.1667, 0.1104], ["Si", 0.6667, 0.5, 0.1104], ["Si", 0.8333, 0.8333, 0.1104], ["Si", 0.6667, 1.0, 0.1104], ["Si", 0.8333, 0.3333, 0.1104], ["Si", 0.0, 0.6667, 0.1104], ["Si", 0.0, 0.1667, 0.1104], ["C", 0.1667, 0.6667, 0.1242], ["C", 0.3333, 0.0, 0.1242], ["C", 0.1667, 0.1667, 0.1242], ["C", 0.3333, 0.5, 0.1242], ["C", 0.5, 0.8333, 0.1242], ["C", 0.5, 0.3333, 0.1242], ["C", 0.6667, 0.6667, 0.1242], ["C", 0.8333, 0.0, 0.1242], ["C", 0.6667, 0.1667, 0.1242], ["C", 0.8333, 0.5, 0.1242], ["C", 0.0, 0.8333, 0.1242], ["C", 0.0, 0.3333, 0.1242], ["Si", 0.1667, 0.6667, 0.1655], ["Si", 0.3333, 0.0, 0.1655], ["Si", 0.1667, 0.1667, 0.1655], ["Si", 0.3333, 0.5, 0.1655], ["Si", 0.5, 0.8333, 0.1655], ["Si", 0.5, 0.3333, 0.1655], ["Si", 0.6667, 0.6667, 0.1655], ["Si", 0.8333, 0.0, 0.1655], ["Si", 0.6667, 0.1667, 0.1655], ["Si", 0.8333, 0.5, 0.1655], ["Si", 0.0, 0.8333, 0.1655], ["Si", 0.0, 0.3333, 0.1655], ["C", 1.0, 0.5, 0.1792], ["C", 0.1667, 0.8333, 0.1792], ["C", 0.0, 0.0, 0.1792], ["C", 0.1667, 0.3333, 0.1792], ["C", 0.3333, 0.6667, 0.1792], ["C", 0.3333, 0.1667, 0.1792], ["C", 0.5, 0.5, 0.1792], ["C", 0.6667, 0.8333, 0.1792], ["C", 0.5, 1.0, 0.1792], ["C", 0.6667, 0.3333, 0.1792], ["C", 0.8333, 0.6667, 0.1792], ["C", 0.8333, 0.1667, 0.1792], ["Si", 1.0, 0.5, 0.2207], ["Si", 0.1667, 0.8333, 0.2207], ["Si", 0.0, 0.0, 0.2207], ["Si", 0.1667, 0.3333, 0.2207], ["Si", 0.3333, 0.6667, 0.2207], ["Si", 0.3333, 0.1667, 0.2207], ["Si", 0.5, 0.5, 0.2207], ["Si", 0.6667, 0.8333, 0.2207], ["Si", 0.5, 1.0, 0.2207], ["Si", 0.6667, 0.3333, 0.2207], ["Si", 0.8333, 0.6667, 0.2207], ["Si", 0.8333, 0.1667, 0.2207], ["C", 0.1667, 0.6667, 0.2345], ["C", 0.3333, 0.0, 0.2345], ["C", 0.1667, 0.1667, 0.2345], ["C", 0.3333, 0.5, 0.2345], ["C", 0.5, 0.8333, 0.2345], ["C", 0.5, 0.3333, 0.2345], ["C", 0.6667, 0.6667, 0.2345], ["C", 0.8333, 0.0, 0.2345], ["C", 0.6667, 0.1667, 0.2345], ["C", 0.8333, 0.5, 0.2345], ["C", 0.0, 0.8333, 0.2345], ["C", 0.0, 0.3333, 0.2345], ["H", 0.1667, 0.6667, 0.258], ["H", 0.3333, 0.0, 0.258], ["H", 0.1667, 0.1667, 0.258], ["H", 0.3333, 0.5, 0.258], ["H", 0.5, 0.8333, 0.258], ["H", 0.5, 0.3333, 0.258], ["H", 0.6667, 0.6667, 0.258], ["H", 0.8333, 0.0, 0.258], ["H", 0.6667, 0.1667, 0.258], ["H", 0.8333, 0.5, 0.258], ["H", 0.0, 0.8333, 0.258], ["H", 0.0, 0.3333, 0.258], ["O", 0.8292, 0.189, 0.6376], ["O", 0.9704, 0.033, 0.8595], ["O", 0.2518, 0.213, 0.7683], ["Sn", 0.6899, 0.5943, 0.6651], ["O", 0.4956, 0.1724, 0.8641], ["O", 0.179, 0.3515, 0.9635], ["Sn", 0.9053, 0.1641, 0.7199], ["Al", 0.0095, 0.8416, 0.9459], ["O", 0.1504, 0.9996, 0.68], ["Sn", 0.1585, 0.4918, 0.6644], ["Sn", 0.9387, 0.7315, 0.7741], ["O", 0.6443, 0.8276, 0.9648], ["Al", 0.0089, 0.8977, 0.8703], ["Al", 0.0621, 0.0825, 0.7782], ["O", 0.3216, 0.6633, 0.9648], ["O", 0.698, 0.0432, 0.7414], ["O", 0.0179, 0.632, 0.8537], ["Al", 0.3234, 0.8373, 0.9372], ["Sn", 0.0465, 0.6694, 0.7156], ["Sn", 0.8746, 0.4027, 0.7732], ["O", 0.179, 0.3403, 0.636], ["O", 0.5125, 0.4718, 0.8708], ["O", 0.191, 0.9604, 0.855], ["Al", 0.1718, 0.5022, 0.9399], ["O", 0.0416, 0.6021, 0.7852], ["Sn", 0.275, 0.3925, 0.7991], ["O", 0.4943, 0.2998, 0.9159], ["O", 0.4996, 0.7398, 0.7352], ["O", 0.6675, 0.8365, 0.64], ["O", 0.3835, 0.863, 0.8676], ["O", 0.2359, 0.7909, 0.6885], ["Sn", 0.6348, 0.2253, 0.8268], ["O", 0.6647, 0.3273, 0.786], ["Al", 0.3667, 0.7604, 0.7113], ["O", 0.9668, 0.3314, 0.7459], ["O", 0.8524, 0.6931, 0.6348], ["O", 0.1816, 0.6649, 0.9205], ["O", 0.901, 0.7512, 0.6875], ["O", 0.8507, 0.9946, 0.7921], ["O", 0.353, 0.9977, 0.9167], ["O", 0.2713, 0.5612, 0.8167], ["O", 0.4719, 0.9841, 0.6356], ["O", 0.0619, 0.2716, 0.6858], ["O", 0.6596, 0.3161, 0.9639], ["O", 0.7864, 0.7802, 0.7504], ["Sn", 0.5062, 0.2971, 0.7066], ["Sn", 0.8817, 0.1253, 0.8281], ["Al", 0.4941, 0.6682, 0.9388], ["O", 0.4858, 0.1248, 0.6854], ["O", 0.182, 0.1958, 0.9064], ["O", 0.4901, 0.5117, 0.963], ["Sn", 0.4674, 0.8376, 0.8325], ["O", 0.9224, 0.2527, 0.8624], ["Al", 0.2398, 0.9619, 0.8165], ["O", 0.8726, 0.5524, 0.7426], ["O", 0.4827, 0.0021, 0.9643], ["O", 0.0173, 0.3635, 0.9178], ["O", 0.3506, 0.3335, 0.6919], ["O", 0.0115, 0.9893, 0.9631], ["O", 0.4936, 0.8017, 0.7892], ["O", 0.6435, 0.7071, 0.9164], ["Al", 0.5898, 0.0786, 0.7146], ["Sn", 0.6742, 0.9871, 0.9342], ["O", 0.0448, 0.8367, 0.7359], ["O", 0.0059, 0.0048, 0.6363], ["Sn", 0.8315, 0.3389, 0.9373], ["O", 0.3535, 0.1829, 0.9626], ["O", 0.6477, 0.0443, 0.8294], ["O", 0.1461, 0.8404, 0.6354], ["O", 0.0264, 0.8273, 0.907], ["Al", 0.9109, 0.8804, 0.7202], ["O", 0.9959, 0.4972, 0.6882], ["Sn", 0.2569, 0.6662, 0.7815], ["O", 0.3324, 0.516, 0.9211], ["Sn", 0.0007, 0.1862, 0.8938], ["O", 0.6066, 0.7766, 0.8429], ["O", 0.0822, 0.215, 0.8063], ["O", 0.4659, 0.4154, 0.8034], ["Sn", 0.4596, 0.2679, 0.7754], ["O", 0.8124, 0.6242, 0.8055], ["O", 0.9958, 0.4843, 0.6353], ["Al", 0.6502, 0.8547, 0.6789], ["O", 0.8263, 0.4819, 0.9102], ["O", 0.6545, 0.1602, 0.9203], ["O", 0.9966, 0.0586, 0.7397], ["O", 0.4145, 0.1171, 0.8073], ["O", 0.8394, 0.7277, 0.8626], ["Sn", 0.3223, 0.9716, 0.6631], ["O", 0.5239, 0.5071, 0.6366], ["Sn", 0.6716, 0.8721, 0.7658], ["Sn", 0.4146, 0.5281, 0.7262], ["O", 0.8663, 0.6877, 0.963], ["O", 0.6967, 0.435, 0.6868], ["O", 0.82, 0.1634, 0.964], ["O", 0.3059, 0.6462, 0.6374], ["O", 0.7141, 0.4098, 0.8513], ["O", 0.2793, 0.4945, 0.7603], ["O", 0.5245, 0.9078, 0.6934], ["O", 0.7587, 0.2035, 0.6969], ["Sn", 0.1798, 0.1924, 0.6658], ["O", 0.2881, 0.8294, 0.8091], ["O", 0.8492, 0.287, 0.8096], ["O", 0.171, 0.839, 0.9628], ["O", 0.4779, 0.824, 0.9241], ["O", 0.007, 0.4883, 0.9641], ["O", 0.2359, 0.7239, 0.7399], ["Sn", 0.8119, 0.3393, 0.6634], ["O", 0.6772, 0.3506, 0.6348], ["O", 0.8244, 0.9585, 0.6963], ["O", 0.5138, 0.1699, 0.7384], ["O", 0.0871, 0.9342, 0.7936], ["O", 0.8373, 0.0136, 0.9116], ["O", 0.3031, 0.5789, 0.6968], ["Al", 0.5677, 0.3501, 0.8793], ["Sn", 0.6346, 0.6782, 0.8751], ["Al", 0.4915, 0.1565, 0.9384], ["O", 0.3189, 0.1566, 0.6369], ["Al", 0.8457, 0.5896, 0.8406], ["O", 0.5211, 0.4297, 0.7395], ["Sn", 0.3361, 0.3349, 0.9331], ["Al", 0.0036, 0.8559, 0.6561], ["O", 0.5945, 0.6695, 0.6902], ["Sn", 0.0169, 0.6296, 0.8957], ["Al", 0.3549, 0.0022, 0.8775]]}, "structure_after_r2scan": {"lattice_angstrom": [[9.228, 5.328, 0.0], [-9.228, 5.328, 0.0], [0.0, 0.0, 45.631]], "sites_fractional": [["Si", 0.9995, 0.4977, 0.5995], ["Si", 0.1627, 0.8323, 0.5991], ["Si", 0.9987, 0.0024, 0.6005], ["Si", 0.1693, 0.3348, 0.5993], ["Si", 0.3296, 0.6634, 0.6019], ["Si", 0.3326, 0.1654, 0.6007], ["Si", 0.5033, 0.5003, 0.601], ["Si", 0.6652, 0.8338, 0.604], ["Si", 0.4948, 0.996, 0.6006], ["Si", 0.6671, 0.3343, 0.5999], ["Si", 0.8345, 0.6697, 0.5984], ["Si", 0.8314, 0.1696, 0.6023], ["C", 0.1652, 0.6665, 0.5869], ["C", 0.3304, 0.9989, 0.5865], ["C", 0.1666, 0.167, 0.587], ["C", 0.3357, 0.5008, 0.5871], ["C", 0.4986, 0.8304, 0.5882], ["C", 0.499, 0.3319, 0.5871], ["C", 0.667, 0.6691, 0.5873], ["C", 0.831, 0.0012, 0.5887], ["C", 0.664, 0.1653, 0.5874], ["C", 0.8343, 0.5015, 0.5864], ["C", 0.9992, 0.8361, 0.5859], ["C", 0.0006, 0.3322, 0.5866], ["Si", 0.1666, 0.6666, 0.5454], ["Si", 0.333, 1.0, 0.5453], ["Si", 0.1666, 0.1667, 0.5454], ["Si", 0.3342, 0.5005, 0.5456], ["Si", 0.5, 0.8323, 0.5462], ["Si", 0.4996, 0.3327, 0.5455], ["Si", 0.6663, 0.6675, 0.5457], ["Si", 0.8323, 0.0001, 0.5463], ["Si", 0.6661, 0.166, 0.5458], ["Si", 0.8336, 0.5002, 0.5451], ["Si", 0.9997, 0.834, 0.5448], ["Si", 0.9999, 0.3327, 0.5453], ["C", 0.1667, 0.5, 0.5317], ["C", 0.3333, 0.8333, 0.5317], ["C", 0.1667, 1.0, 0.5317], ["C", 0.3333, 0.3333, 0.5317], ["C", 0.5, 0.6667, 0.5317], ["C", 0.5, 0.1667, 0.5317], ["C", 0.6667, 0.5, 0.5317], ["C", 0.8333, 0.8333, 0.5317], ["C", 0.6667, 1.0, 0.5317], ["C", 0.8333, 0.3333, 0.5317], ["C", 0.0, 0.6667, 0.5317], ["C", 0.0, 0.1667, 0.5317], ["Si", 0.1667, 0.5, 0.4902], ["Si", 0.3333, 0.8333, 0.4902], ["Si", 0.1667, 1.0, 0.4902], ["Si", 0.3333, 0.3333, 0.4902], ["Si", 0.5, 0.6667, 0.4902], ["Si", 0.5, 0.1667, 0.4902], ["Si", 0.6667, 0.5, 0.4902], ["Si", 0.8333, 0.8333, 0.4902], ["Si", 0.6667, 1.0, 0.4902], ["Si", 0.8333, 0.3333, 0.4902], ["Si", 0.0, 0.6667, 0.4902], ["Si", 0.0, 0.1667, 0.4902], ["C", 0.1667, 0.6667, 0.4764], ["C", 0.3333, 0.0, 0.4764], ["C", 0.1667, 0.1667, 0.4764], ["C", 0.3333, 0.5, 0.4764], ["C", 0.5, 0.8333, 0.4764], ["C", 0.5, 0.3333, 0.4764], ["C", 0.6667, 0.6667, 0.4764], ["C", 0.8333, 0.0, 0.4764], ["C", 0.6667, 0.1667, 0.4764], ["C", 0.8333, 0.5, 0.4764], ["C", 0.0, 0.8333, 0.4764], ["C", 0.0, 0.3333, 0.4764], ["Si", 0.1667, 0.6667, 0.435], ["Si", 0.3333, 0.0, 0.435], ["Si", 0.1667, 0.1667, 0.435], ["Si", 0.3333, 0.5, 0.435], ["Si", 0.5, 0.8333, 0.435], ["Si", 0.5, 0.3333, 0.435], ["Si", 0.6667, 0.6667, 0.435], ["Si", 0.8333, 0.0, 0.435], ["Si", 0.6667, 0.1667, 0.435], ["Si", 0.8333, 0.5, 0.435], ["Si", 0.0, 0.8333, 0.435], ["Si", 0.0, 0.3333, 0.435], ["C", 1.0, 0.5, 0.4213], ["C", 0.1667, 0.8333, 0.4213], ["C", 0.0, 0.0, 0.4213], ["C", 0.1667, 0.3333, 0.4213], ["C", 0.3333, 0.6667, 0.4213], ["C", 0.3333, 0.1667, 0.4213], ["C", 0.5, 0.5, 0.4213], ["C", 0.6667, 0.8333, 0.4213], ["C", 0.5, 1.0, 0.4213], ["C", 0.6667, 0.3333, 0.4213], ["C", 0.8333, 0.6667, 0.4213], ["C", 0.8333, 0.1667, 0.4213], ["Si", 1.0, 0.5, 0.3798], ["Si", 0.1667, 0.8333, 0.3798], ["Si", 0.0, 0.0, 0.3798], ["Si", 0.1667, 0.3333, 0.3798], ["Si", 0.3333, 0.6667, 0.3798], ["Si", 0.3333, 0.1667, 0.3798], ["Si", 0.5, 0.5, 0.3798], ["Si", 0.6667, 0.8333, 0.3798], ["Si", 0.5, 1.0, 0.3798], ["Si", 0.6667, 0.3333, 0.3798], ["Si", 0.8333, 0.6667, 0.3798], ["Si", 0.8333, 0.1667, 0.3798], ["C", 0.1667, 0.6667, 0.366], ["C", 0.3333, 0.0, 0.366], ["C", 0.1667, 0.1667, 0.366], ["C", 0.3333, 0.5, 0.366], ["C", 0.5, 0.8333, 0.366], ["C", 0.5, 0.3333, 0.366], ["C", 0.6667, 0.6667, 0.366], ["C", 0.8333, 0.0, 0.366], ["C", 0.6667, 0.1667, 0.366], ["C", 0.8333, 0.5, 0.366], ["C", 0.0, 0.8333, 0.366], ["C", 0.0, 0.3333, 0.366], ["H", 0.1667, 0.6667, 0.3426], ["H", 0.3333, 0.0, 0.3426], ["H", 0.1667, 0.1667, 0.3426], ["H", 0.3333, 0.5, 0.3426], ["H", 0.5, 0.8333, 0.3426], ["H", 0.5, 0.3333, 0.3426], ["H", 0.6667, 0.6667, 0.3426], ["H", 0.8333, 0.0, 0.3426], ["H", 0.6667, 0.1667, 0.3426], ["H", 0.8333, 0.5, 0.3426], ["H", 0.0, 0.8333, 0.3426], ["H", 0.0, 0.3333, 0.3426], ["Si", 0.0005, 0.4976, 0.0003], ["Si", 0.1675, 0.8333, 0.9999], ["Si", 0.0028, 0.998, 0.9986], ["Si", 0.1686, 0.3345, 0.9997], ["Si", 0.3314, 0.6652, 0.0011], ["Si", 0.3356, 0.1685, 0.9992], ["Si", 0.5005, 0.5019, 0.9994], ["Si", 0.665, 0.8315, 0.0005], ["Si", 0.4975, 0.9993, 0.0009], ["Si", 0.6657, 0.3308, 0.0], ["Si", 0.8391, 0.6691, 0.9983], ["Si", 0.8317, 0.1639, 0.0005], ["C", 0.1655, 0.666, 0.0138], ["C", 0.3325, 0.0009, 0.0136], ["C", 0.168, 0.1672, 0.0125], ["C", 0.3341, 0.5004, 0.0142], ["C", 0.4985, 0.833, 0.0141], ["C", 0.5009, 0.3348, 0.0132], ["C", 0.6691, 0.6663, 0.0128], ["C", 0.8345, 0.9984, 0.0128], ["C", 0.6656, 0.1647, 0.0142], ["C", 0.8334, 0.4988, 0.0127], ["C", 0.0025, 0.8336, 0.0141], ["C", 0.9999, 0.3309, 0.0137], ["Si", 0.166, 0.6665, 0.0552], ["Si", 0.3327, 0.0003, 0.0551], ["Si", 0.1669, 0.1666, 0.0545], ["Si", 0.3335, 0.5, 0.0552], ["Si", 0.4996, 0.8332, 0.0553], ["Si", 0.5001, 0.3338, 0.0548], ["Si", 0.6673, 0.6664, 0.0546], ["Si", 0.8338, 0.9996, 0.0547], ["Si", 0.6663, 0.1661, 0.0553], ["Si", 0.8332, 0.4999, 0.0546], ["Si", 0.0005, 0.8333, 0.055], ["Si", 1.0, 0.3326, 0.0551], ["C", 0.1667, 0.5, 0.0689], ["C", 0.3333, 0.8333, 0.0689], ["C", 0.1667, 1.0, 0.0689], ["C", 0.3333, 0.3333, 0.0689], ["C", 0.5, 0.6667, 0.0689], ["C", 0.5, 0.1667, 0.0689], ["C", 0.6667, 0.5, 0.0689], ["C", 0.8333, 0.8333, 0.0689], ["C", 0.6667, 1.0, 0.0689], ["C", 0.8333, 0.3333, 0.0689], ["C", 0.0, 0.6667, 0.0689], ["C", 0.0, 0.1667, 0.0689], ["Si", 0.1667, 0.5, 0.1104], ["Si", 0.3333, 0.8333, 0.1104], ["Si", 0.1667, 1.0, 0.1104], ["Si", 0.3333, 0.3333, 0.1104], ["Si", 0.5, 0.6667, 0.1104], ["Si", 0.5, 0.1667, 0.1104], ["Si", 0.6667, 0.5, 0.1104], ["Si", 0.8333, 0.8333, 0.1104], ["Si", 0.6667, 1.0, 0.1104], ["Si", 0.8333, 0.3333, 0.1104], ["Si", 0.0, 0.6667, 0.1104], ["Si", 0.0, 0.1667, 0.1104], ["C", 0.1667, 0.6667, 0.1242], ["C", 0.3333, 0.0, 0.1242], ["C", 0.1667, 0.1667, 0.1242], ["C", 0.3333, 0.5, 0.1242], ["C", 0.5, 0.8333, 0.1242], ["C", 0.5, 0.3333, 0.1242], ["C", 0.6667, 0.6667, 0.1242], ["C", 0.8333, 0.0, 0.1242], ["C", 0.6667, 0.1667, 0.1242], ["C", 0.8333, 0.5, 0.1242], ["C", 0.0, 0.8333, 0.1242], ["C", 0.0, 0.3333, 0.1242], ["Si", 0.1667, 0.6667, 0.1655], ["Si", 0.3333, 0.0, 0.1655], ["Si", 0.1667, 0.1667, 0.1655], ["Si", 0.3333, 0.5, 0.1655], ["Si", 0.5, 0.8333, 0.1655], ["Si", 0.5, 0.3333, 0.1655], ["Si", 0.6667, 0.6667, 0.1655], ["Si", 0.8333, 0.0, 0.1655], ["Si", 0.6667, 0.1667, 0.1655], ["Si", 0.8333, 0.5, 0.1655], ["Si", 0.0, 0.8333, 0.1655], ["Si", 0.0, 0.3333, 0.1655], ["C", 1.0, 0.5, 0.1792], ["C", 0.1667, 0.8333, 0.1792], ["C", 0.0, 0.0, 0.1792], ["C", 0.1667, 0.3333, 0.1792], ["C", 0.3333, 0.6667, 0.1792], ["C", 0.3333, 0.1667, 0.1792], ["C", 0.5, 0.5, 0.1792], ["C", 0.6667, 0.8333, 0.1792], ["C", 0.5, 1.0, 0.1792], ["C", 0.6667, 0.3333, 0.1792], ["C", 0.8333, 0.6667, 0.1792], ["C", 0.8333, 0.1667, 0.1792], ["Si", 1.0, 0.5, 0.2207], ["Si", 0.1667, 0.8333, 0.2207], ["Si", 0.0, 0.0, 0.2207], ["Si", 0.1667, 0.3333, 0.2207], ["Si", 0.3333, 0.6667, 0.2207], ["Si", 0.3333, 0.1667, 0.2207], ["Si", 0.5, 0.5, 0.2207], ["Si", 0.6667, 0.8333, 0.2207], ["Si", 0.5, 1.0, 0.2207], ["Si", 0.6667, 0.3333, 0.2207], ["Si", 0.8333, 0.6667, 0.2207], ["Si", 0.8333, 0.1667, 0.2207], ["C", 0.1667, 0.6667, 0.2345], ["C", 0.3333, 0.0, 0.2345], ["C", 0.1667, 0.1667, 0.2345], ["C", 0.3333, 0.5, 0.2345], ["C", 0.5, 0.8333, 0.2345], ["C", 0.5, 0.3333, 0.2345], ["C", 0.6667, 0.6667, 0.2345], ["C", 0.8333, 0.0, 0.2345], ["C", 0.6667, 0.1667, 0.2345], ["C", 0.8333, 0.5, 0.2345], ["C", 0.0, 0.8333, 0.2345], ["C", 0.0, 0.3333, 0.2345], ["H", 0.1667, 0.6667, 0.258], ["H", 0.3333, 0.0, 0.258], ["H", 0.1667, 0.1667, 0.258], ["H", 0.3333, 0.5, 0.258], ["H", 0.5, 0.8333, 0.258], ["H", 0.5, 0.3333, 0.258], ["H", 0.6667, 0.6667, 0.258], ["H", 0.8333, 0.0, 0.258], ["H", 0.6667, 0.1667, 0.258], ["H", 0.8333, 0.5, 0.258], ["H", 0.0, 0.8333, 0.258], ["H", 0.0, 0.3333, 0.258], ["O", 0.8307, 0.1852, 0.6378], ["O", 0.9738, 0.0242, 0.86], ["O", 0.2564, 0.1954, 0.7676], ["Sn", 0.6855, 0.5719, 0.6633], ["O", 0.4994, 0.1634, 0.8642], ["O", 0.1803, 0.3494, 0.9637], ["Sn", 0.9112, 0.1531, 0.7196], ["Al", 0.0109, 0.8384, 0.9463], ["O", 0.1545, 0.994, 0.6805], ["Sn", 0.1633, 0.489, 0.6636], ["Sn", 0.9444, 0.7174, 0.7741], ["O", 0.6459, 0.8241, 0.9648], ["Al", 0.0124, 0.8889, 0.8703], ["Al", 0.0657, 0.0668, 0.7779], ["O", 0.3221, 0.6629, 0.9649], ["O", 0.7034, 0.0308, 0.7411], ["O", 0.0221, 0.622, 0.8546], ["Al", 0.3255, 0.8307, 0.9382], ["Sn", 0.0516, 0.664, 0.7147], ["Sn", 0.8812, 0.3921, 0.7734], ["O", 0.1804, 0.337, 0.6363], ["O", 0.5164, 0.4635, 0.8705], ["O", 0.1946, 0.9489, 0.8552], ["Al", 0.1732, 0.4977, 0.9402], ["O", 0.0497, 0.5904, 0.7851], ["Sn", 0.2788, 0.3767, 0.7972], ["O", 0.4938, 0.293, 0.9158], ["O", 0.5052, 0.7264, 0.7347], ["O", 0.668, 0.8312, 0.6398], ["O", 0.3915, 0.8574, 0.8671], ["O", 0.2423, 0.7833, 0.6882], ["Sn", 0.6417, 0.2162, 0.8273], ["O", 0.6693, 0.3128, 0.786], ["Al", 0.3722, 0.7498, 0.7107], ["O", 0.9716, 0.3142, 0.7472], ["O", 0.8513, 0.6903, 0.6352], ["O", 0.1841, 0.6602, 0.9205], ["O", 0.9145, 0.7406, 0.6884], ["O", 0.854, 0.9815, 0.7921], ["O", 0.3549, 0.99, 0.9167], ["O", 0.2716, 0.5416, 0.8152], ["O", 0.4742, 0.9814, 0.6357], ["O", 0.0668, 0.2612, 0.6866], ["O", 0.6597, 0.3124, 0.9641], ["O", 0.793, 0.7681, 0.7505], ["Sn", 0.509, 0.2836, 0.7072], ["Sn", 0.8896, 0.1159, 0.8279], ["Al", 0.4976, 0.6647, 0.9388], ["O", 0.4884, 0.1131, 0.6857], ["O", 0.184, 0.1937, 0.9072], ["O", 0.4914, 0.5089, 0.9633], ["Sn", 0.4751, 0.8319, 0.8321], ["O", 0.928, 0.2448, 0.862], ["Al", 0.2435, 0.9473, 0.8168], ["O", 0.8806, 0.5416, 0.7425], ["O", 0.4835, 0.9976, 0.9644], ["O", 0.0172, 0.3586, 0.9179], ["O", 0.357, 0.3247, 0.6919], ["O", 0.0124, 0.9862, 0.9633], ["O", 0.4996, 0.7893, 0.7889], ["O", 0.6462, 0.7, 0.9163], ["Al", 0.5959, 0.0669, 0.7142], ["Sn", 0.675, 0.9843, 0.9349], ["O", 0.053, 0.8279, 0.7368], ["O", 0.0088, 0.0012, 0.637], ["Sn", 0.8319, 0.3344, 0.938], ["O", 0.3542, 0.1795, 0.9628], ["O", 0.6554, 0.0361, 0.8295], ["O", 0.1462, 0.8351, 0.6356], ["O", 0.0274, 0.8211, 0.9072], ["Al", 0.918, 0.8686, 0.7202], ["O", 0.0024, 0.487, 0.6889], ["Sn", 0.2643, 0.6536, 0.7808], ["O", 0.3349, 0.5124, 0.9214], ["Sn", 0.0023, 0.1807, 0.8943], ["O", 0.6081, 0.765, 0.8429], ["O", 0.0878, 0.1996, 0.8059], ["O", 0.4678, 0.3974, 0.8033], ["Sn", 0.4638, 0.2507, 0.7755], ["O", 0.8189, 0.6064, 0.8053], ["O", 0.9969, 0.4828, 0.6358], ["Al", 0.6561, 0.8426, 0.6786], ["O", 0.8262, 0.4768, 0.9107], ["O", 0.6554, 0.1564, 0.9205], ["O", 0.0001, 0.0459, 0.7398], ["O", 0.4189, 0.1018, 0.8076], ["O", 0.843, 0.7185, 0.8623], ["Sn", 0.3232, 0.964, 0.6627], ["O", 0.5168, 0.4992, 0.6365], ["Sn", 0.6773, 0.8593, 0.7653], ["Sn", 0.4217, 0.5163, 0.7243], ["O", 0.8674, 0.6853, 0.9633], ["O", 0.7005, 0.4245, 0.6878], ["O", 0.8199, 0.1595, 0.9642], ["O", 0.3076, 0.6459, 0.6373], ["O", 0.7183, 0.3993, 0.8518], ["O", 0.2875, 0.4814, 0.7588], ["O", 0.5314, 0.8968, 0.6935], ["O", 0.7646, 0.1964, 0.6972], ["Sn", 0.1822, 0.1855, 0.6653], ["O", 0.293, 0.8155, 0.8089], ["O", 0.8571, 0.2787, 0.8099], ["O", 0.1717, 0.8353, 0.963], ["O", 0.4809, 0.8197, 0.9241], ["O", 0.0074, 0.4849, 0.9641], ["O", 0.2423, 0.7132, 0.7394], ["Sn", 0.8163, 0.3332, 0.6636], ["O", 0.6822, 0.3554, 0.6356], ["O", 0.8301, 0.9446, 0.6961], ["O", 0.5177, 0.1551, 0.7386], ["O", 0.0903, 0.9195, 0.7941], ["O", 0.8373, 0.01, 0.9119], ["O", 0.3095, 0.57, 0.6957], ["Al", 0.5692, 0.3404, 0.8794], ["Sn", 0.6384, 0.6691, 0.8752], ["Al", 0.4914, 0.1508, 0.9388], ["O", 0.3218, 0.1533, 0.6372], ["Al", 0.8508, 0.5786, 0.841], ["O", 0.5251, 0.4171, 0.7397], ["Sn", 0.3388, 0.3318, 0.9338], ["Al", 0.0049, 0.8496, 0.6565], ["O", 0.6041, 0.6571, 0.6898], ["Sn", 0.0176, 0.6229, 0.8966], ["Al", 0.3593, 0.9932, 0.8778]]}, "definitions": "The barrier for holes is the channel's valence edge less the insulator's, and that for electrons is the insulator's conduction edge less the channel's. By our own rule, the glass's valence edge passes over one filled level for every 20 anions, which in oxides usually puts it 0.2 to 0.7 eV under the highest, and with nitrogen can put it further. Its conduction edge passes over up to as many empty levels that are spread over fewer than ten atoms.", "run_times": ["r²SCAN and HSE06 on the channel's crystal (8 atoms): 8 s on 16 vCPUs (Intel Xeon).", "melt, quench and vibrations of the glass with PET-MAD, 6 runs (112 atoms): 1,920 to 2,768 s each on 4 vCPUs (AMD EPYC).", "r²SCAN relaxation of the glass in the DFT code, 6 runs (112 atoms): 139 to 294 s each on 16 vCPUs (AMD EPYC, Intel Xeon).", "levels of the glass in the DFT code, once with HSE06 and twice with dielectric-dependent PBE0, 6 runs (112 atoms): 239 to 422 s each on 16 vCPUs (AMD EPYC, Intel Xeon).", "melt and quench of the insulator on the channel with PET-MAD, 10 runs (292 atoms): 765 to 1,965 s each on 16 vCPUs (AMD EPYC, Intel Xeon).", "r²SCAN relaxation of the stack in the DFT code, 10 runs (388 atoms): 215 to 1,196 s each on 16 vCPUs (AMD EPYC, Intel Xeon)."]}